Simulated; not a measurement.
{"formula": "Zn2MnSiO4(OH)2", "space_group": "P2_1/c", "property": "magnetic ground state among collinear orders", "method": {"name": "r²SCAN+U (U = 1.7 eV on Mn)", "program": "dft", "known_error": "On oxides and halides with a U in our tests, it told rightly whether a magnet has a net moment or is an antiferromagnet in 158 of 184, missed measured ordered moments by 0.3 μB on average, and gave an order to 10 of 11 that really have none. Its competing phases and elements may have used any of our builds. Put on one zero, their energies agreed within 0.13 meV per atom in nine of ten, but about one magnetic run in fifty ended in another state."}, "notes": ["The moments are spins alone, and a site's is that within a sphere whose radius is about 0.4 of its atom's shortest bond.", "In our tests on oxides of divalent Mn or Ni, the gap in r²SCAN with a U was mostly too narrow, by up to 1.8 eV."], "caution": "Some of these results are doubtful; see the notes after them.", "structure": {"cell": {"a": 11.755, "b": 5.297, "c": 8.177, "beta": 95.6}, "sites": [["Zn", "4e", 0.0801, 0.0649, 0.271], ["Zn", "4e", 0.2498, 0.0609, 0.6062], ["Mn", "4e", 0.4522, 0.7427, 0.3928], ["H", "4e", 0.3632, 0.2798, 0.9075], ["H", "4e", 0.3662, -0.0204, 0.1449], ["Si", "4e", 0.1704, 0.565, 0.4307], ["O", "4e", 0.0646, 0.0744, 0.8203], ["O", "4e", 0.139, 0.6391, 0.96], ["O", "4e", 0.1932, 0.0801, 0.1075], ["O", "4e", 0.2842, 0.5381, 0.3323], ["O", "4e", 0.3843, 0.0901, 0.4885], ["O", "4e", 0.4432, 0.5873, 0.6504]], "relaxed_in": "r²SCAN+U (U = 1.7 eV on Mn)", "starting_structure": "a measured one from the Crystallography Open Database"}, "values": {"magnetic_order": "antiferromagnetic", "kind_of_order_is_decided_in_this_method": true, "net_moment_μB_per_formula_unit": 0.0, "site_moments_μB": {"Mn": [4.27, -4.27]}, "list_of_orders": [{"order": "the ground state's order (spins opposed in none of the Mn–Mn pairs at 3.25 Å, all at 3.77 Å, all at 4.09 Å, none at 7.11 Å and all at 10.98 Å)", "energy_meV_per_magnetic_atom": -15.4}, {"order": "spins opposed in none of the Mn–Mn pairs at 3.25 Å, all at 3.77 Å, all at 4.09 Å, none at 7.11 Å and none at 10.98 Å", "energy_meV_per_magnetic_atom": -15.4}, {"order": "spins opposed in half of the Mn–Mn pairs at 3.25 Å, all at 3.77 Å, half at 4.09 Å, half at 7.11 Å and all at 10.98 Å", "energy_meV_per_magnetic_atom": -11.8}, {"order": "spins opposed in all of the Mn–Mn pairs at 3.25 Å, half at 3.77 Å, half at 4.09 Å, none at 7.11 Å and half at 10.98 Å", "energy_meV_per_magnetic_atom": -8.9}, {"order": "parallel spins", "energy_meV_per_magnetic_atom": 0}]}, "ground_state": {"method": "r²SCAN+U", "program": "dft", "energy_above_hull_meV_per_atom": 0}, "notes_on_the_results": {"notes": ["By their coarse meshes of k-points, the list's energies can be several meV off.", "Spins are parallel out to 3.37 Å, and opposed in all of the Mn–Mn pairs at 3.77 Å and in all at 4.09 Å. The spins form (001) layers 1.8 to 2.3 Å apart, two up and two down.", "This is the lowest state found from 15 collinear starts. The list's distances and energies, per Mn, are from rougher runs with fewer k-points, on the structure relaxed from parallel spins. With the full k-points, and relaxed only where that promised a gain, this state lies 15.4 meV per Mn below parallel spins. Relaxing this order promised next to no gain, so its structure is the one to which the parallel start relaxed. The list leaves out further states, from −8.8 up."]}}